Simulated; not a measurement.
{"formula": "Li2SiOS2", "space_group": "Cmc2_1", "property": "effective masses", "method": {"name": "r²SCAN without spin–orbit coupling or phonons, as the bare bands' conductivity masses, averaged over each edge's carriers at 300 K", "program": "The DFT code and BoltzTraP2 26.3.1", "known_error": "In our tests against HSE06 with spin–orbit coupling, r²SCAN's mean masses were 8% off for the electrons of 12 semiconductors and 13% off for the holes of nine, which were mostly too light."}, "notes": ["A carrier's mass is the harmonic mean over directions.", "The distance to the next band is the least at one k-point, among the states within 0.1 eV of the edge.", "Coordinates of k are in the reciprocal axes of the conventional cell.", "The remaining notes are on the crystal's structure and ground state.", "The gap in r²SCAN is typically 20 to 30% too narrow, by our tests."], "values": {"electron_mass_mₑ": 0.9, "electron_masses_by_direction_mₑ": {"along a": 0.56, "along c": 1.1, "along b": 1.6}, "electron_density_of_states_mass_mₑ": 0.97, "effective_density_of_conduction_states_at_300_K_per_cm3": 2.4e+19, "conduction_bottom_at": "zone-boundary point k = (1, 0, 0)", "distance_to_the_next_conduction_band_eV": 1.35, "hole_mass_mₑ": 1.4, "hole_masses_by_direction_mₑ": {"along a": 0.8, "along c": 1.6, "along b": 4.1}, "hole_density_of_states_mass_mₑ": 1.8, "effective_density_of_valence_states_at_300_K_per_cm3": 6.2e+19, "valence_top_at": "zone-boundary point k = (1, 0, 0)", "distance_to_the_next_valence_band_eV": 0.44}, "structure": {"cell": {"a": 12.35, "b": 6.747, "c": 4.903}, "sites": [["Li", "8b", 0.1635, 0.1566, 0], ["Si", "4a", 0, 0.367, 0.423], ["O", "4a", 0, 0.4213, 0.0932], ["S", "8b", 0.1432, 0.2139, 0.504]], "relaxed_in": "r²SCAN", "starting_structure": "a calculated one, made by putting other elements into a structure from the Materials Project or the Crystallography Open Database and relaxing it with the learned potential PET-OMat"}, "ground_state": {"method": "r²SCAN", "program": "dft", "energy_above_hull_meV_per_atom": 39, "magnetic_order": "none"}, "run_times": {"this_property": ["r²SCAN single point with band energies (12 atoms, 48 k-points, bands at 54 k-points): 19 s on 4 vCPUs (Intel Xeon).", "r²SCAN single point with band energies, 4 runs (12 atoms, 48 k-points): from 10 s (bands at 253 k-points) to 17 s (bands at 271 k-points) on 16 vCPUs (Intel Xeon), summing to 57 s.", "BoltzTraP2, band interpolation and Boltzmann transport (12 atoms, 3 bands, 550 irreducible k-points): 8 s on 4 vCPUs (Intel Xeon).", "Together these used 17 vCPU-minutes."]}}